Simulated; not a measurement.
{"step": "CH3C(CH)CH2* → CH3CCH2* + CH*", "face": "TiN(100)", "about": "Part of a network of reactions for the thermal atomic layer deposition of TiN on itself. The slab was cut from the crystal at rev-vdW-DF2's lattice (a = 4.230 Å), and is 6.4 Å thick, with its lowest 50% of atoms held and N and Ti outermost. In rev-vdW-DF2 it had the lowest surface energy of 6 endings with the film's own formula, of 6 low-index faces that aren't polar, each in its smallest cell. In rev-vdW-DF2's tests of this slab with Cl, CO and an adatom, a finer k-mesh than the energies' moved an energy of adsorption by up to 0.03 eV (1.4%), a wider cell (where the site was the same) by 0.010 eV (0.5%), and more held layers by 0.12 eV (6.2%), where the percentages are of those energies' mean size. Its low work function can bring the program's warning of density in the vacuum, but 7.5 Å more vacuum moved the energies of NH₃, NH₂ and Br by under 0.001 eV (0.1% of their binding). Vibrations are taken on a rigid slab, so by the reduced mass the stretch of a bond to one of its N, other than H's, can be a quarter or more too low.", "method": "Plane-wave PAW DFT in our DFT code. rev-vdW-DF2 made the structures and vibrations, from starts that learned potentials proposed, and r²SCAN+rVV10, optB88-vdW and RPBE are single points on those structures. optB88-vdW is close kin to rev-vdW-DF2, so their agreement shows little, and RPBE has no dispersion, so it binds large fragments too weakly. A star marks what is adsorbed. Each fragment is alone in its cell on a clean face, where a film that grows is crowded and rough. Energies are electronic, with no zero-point energy unless they say so. The slab is Ti48N48, with its lowest 48 atoms held, in a cell of 1.07 nm² by 25 Å, with a dipole correction. Its k-mesh is 2×2 shifted for structures and 3×3 for energies, which are extrapolated from a Gaussian smearing of 0.2 eV. Each energy had a search for lower electronic states. rev-vdW-DF2's also tested for a magnet, and the other methods have spin only where it found one. Wavenumbers are with the slab held still, so by the reduced mass the stretch of a bond to one of its atoms is too low, by up to about half where that atom is much the lighter. Reactants and products are each at their lowest found, and apart, from runs that aren't among those timed here. Atoms count as bonded within 1.22 times the sum of their covalent radii plus 0.1 Å, and hollows of different stacking aren't told apart.", "search": "The learned potential PET-MAD began 18 scans and 40 guesses with the bonds half made, and refined the lowest, which it also tried at 24 other places. Another learned potential climbed from 32 copies of the lowest tops. DFT tried 2 of the lowest paths, and a lower one may exist. Moves between sites and conformers are taken to be faster than the step. One calculator jumped between all these structures, which is the likely cause of any warning on its trajectory's energy.", "known_errors": ["Against 15 barriers of small molecules on Ru, Rh, Ir and NiAl, derived from measurements (three are those of functionals that match molecular beams, one of them RPBE), the mean absolute error was 0.41 eV (46% of the mean size) in rev-vdW-DF2, 0.50 (55%) in r²SCAN+rVV10, 0.35 (39%) in optB88-vdW and 0.16 (18%) in RPBE. On average rev-vdW-DF2 put the 7 from the gas 0.56 eV (77%) too low, the 5 splittings on the surface 0.29 eV (31%) too low and the 3 recombinations 0.28 eV (22%) too high. In rev-vdW-DF2, 29 differences between them of over 0.2 eV (0.87 on average) were 58% off, and 86% had the right sign. So rev-vdW-DF2 missed our pass mark (0.2 eV and 25%, with differences under 50% off and 85% right in sign). RPBE met it. Trends between faces are barely tested. No measured case had a halogen, a precursor or a large ligand, or was on Mo or a silicide.", "A random 162 steps were searched again on PET-MAD alone, about three times as hard and from another seed. In rev-vdW-DF2 its top was over 0.1 eV lower (about 14% of a typical barrier) in 24, and that much higher in 11. Only 10 of the lower ones were converged saddles that lead to the products, and those were at most 0.5 eV lower.", "As a test of the program alone, VASP made r²SCAN+rVV10 single points on the same structures for 1099 steps of smaller fragments without spin. Its barriers differed from our DFT code's by a mean 0.004 eV (0.6% of their mean size), and by at most 0.03."], "outcome": "The top is a saddle that was converged on DFT's forces, with a negative curvature along its mode. DFT relaxations from its two sides gave the structures before and after it. Those could stop at 0.05 eV/Å, so either may be a shelf and no true minimum.", "top_above_the_reactants_eV": {"rev-vdW-DF2": 1.63, "r²SCAN+rVV10": 1.91, "optB88-vdW": 1.74, "RPBE": 1.97, "range": "0.34 eV, 19% of their mean size (0.28 eV without RPBE)"}, "reaction_energy_eV": {"rev-vdW-DF2": 1.12, "r²SCAN+rVV10": 1.2, "optB88-vdW": 1.16, "RPBE": 1.31, "range": "0.19 eV, 16% of their mean size (0.08 eV without RPBE)", "signs": "agree"}, "rates": {"about": "By transition-state theory, at kT/h over the highest in free energy of the top and the two sides, with no tunnelling, diffusion or count of equivalent paths. Where two fragments meet, a constant is per site, and is to be multiplied by both coverages. The adsorbate's atoms vibrate harmonically on a rigid slab, with imaginary modes and those under 50 cm⁻¹ raised to that, which understates the entropy of what is loosely bound.", "°C": [200, 300, 400], "forward": {"rev-vdW-DF2_zero_point_change_to_the_top_eV": -0.02, "rev-vdW-DF2_prefactor_over_the_top_at_300_°C_per_s": "2.8e+12", "log10_rate_constant_per_s": {"rev-vdW-DF2": [-4.7, -1.7, 0.4], "r²SCAN+rVV10": [-7.7, -4.2, -1.7], "optB88-vdW": [-5.8, -2.6, -0.4], "RPBE": [-8.3, -4.6, -2.1], "range": [3.6, 2.9, 2.5], "range_without_RPBE": [3.0, 2.5, 2.1]}}, "backward": {"rev-vdW-DF2_zero_point_change_to_the_top_eV": 0.02, "rev-vdW-DF2_prefactor_over_the_top_at_300_°C_per_s": "1.4e+12", "log10_rate_constant_per_s": {"rev-vdW-DF2": [6.4, 7.4, 8.1], "r²SCAN+rVV10": [4.3, 5.7, 6.6], "optB88-vdW": [5.8, 6.9, 7.7], "RPBE": [5.0, 6.2, 7.1], "range": [2.1, 1.7, 1.5], "range_without_RPBE": [2.1, 1.7, 1.5]}}}, "in_rev-vdW-DF2": {"apart": {"CH3C(CH)CH2*": "C to 1 Ti (×2)", "CH3CCH2*": "C to 1 Ti", "CH*": "C to 1 N and 2 Ti"}, "along_the_path": {"before": {"eV_against_the_top_on_the_structures_mesh": -1.52, "parting_C1–C3_Å": 1.43, "bonded": "C to 1 N and 1 Ti; C to 1 Ti"}, "top": {"eV_against_the_top_on_the_structures_mesh": 0.0, "parting_C1–C3_Å": 2.12, "bonded": "C to 1 N and 2 Ti; C to 1 Ti"}, "after": {"eV_against_the_top_on_the_structures_mesh": -0.39, "parting_C1–C3_Å": 3.16, "bonded": "C to 1 N and 3 Ti; C to 1 Ti"}}, "at_the_top": {"bonds_to_the_slab_Å": {"C1–N(s)": [1.4], "C1–Ti(s)": [2.14, 2.38], "C3–Ti(s)": [2.26]}, "own_bonds_Å": {"C3–C4": 1.35, "C3–C7": 1.5}, "bader_charge_e": -0.37, "bader_charges_e": {"C1": -0.02, "C3": -0.26, "C4": -0.1, "C7": 0.04}, "work_function_eV": {"clean": 3.17, "with_it": 3.4}, "d_band_centre_of_the_bonded_atoms_when_clean_eV": 0.79, "largest_move_of_a_slab_atom_Å": 0.16, "wavenumbers_cm-1": "234i 79 102 148 206 245 254 325 425 458 616 764 839 846 904 967 997 1088 1115 1332 1362 1414 1417 1526 2860 2931 2956 2976 2984 3067", "structure_Å": "C1 0.00 0.00 1.29; H2 -0.57 0.35 2.16; C3 1.75 0.71 2.25; C4 1.53 1.83 2.98; H5 1.91 1.94 4.00; H6 0.98 2.69 2.58; C7 2.48 -0.44 2.89; H8 2.00 -1.40 2.65; H9 3.52 -0.50 2.52; H10 2.54 -0.33 3.99; Ti(s) 1.79 0.91 0.01; Ti(s) 0.12 -1.66 -0.05; N(s) -0.36 0.55 0.06"}}, "run_times": ["a search for a fragment's poses with the learned potential PET-MAD (106 atoms): 451 s on 16 vCPUs (AMD EPYC).", "a search for a step's saddles with the learned potential PET-MAD (106 atoms): 1,224 s on 16 vCPUs (AMD EPYC).", "rev-vdW-DF2 search for a saddle and its ends in our DFT code, with the learned potential PET-MAD choosing the steps, 2 runs (106 atoms): 494 to 542 s each on 16 vCPUs (AMD EPYC).", "rev-vdW-DF2 relaxation of a slab in our DFT code (96 atoms): 72 s on 16 vCPUs (Intel Xeon).", "rev-vdW-DF2 single point on a slab in our DFT code, with a search for lower electronic states, 3 runs (96 to 106 atoms): 53 to 429 s each on 16 vCPUs (AMD EPYC, Intel Xeon).", "r²SCAN+rVV10 single point on a slab in our DFT code, with a search for lower electronic states, 2 runs (96 to 106 atoms): 141 to 210 s each on 16 vCPUs (AMD EPYC).", "optB88-vdW single point on a slab in our DFT code, with a search for lower electronic states, 2 runs (96 to 106 atoms): 53 to 271 s each on 16 vCPUs (AMD EPYC, Intel Xeon).", "RPBE single point on a slab in our DFT code, with a search for lower electronic states, 2 runs (96 to 106 atoms): 93 to 125 s each on 16 vCPUs (Intel Xeon).", "searches for saddles and their ends with a learned potential, and not DFT (106 atoms): 19 s on one shared H100.", "rev-vdW-DF2 force constants of an adsorbate by finite differences in our DFT code, 2 runs (106 atoms): 510 to 854 s each on 16 vCPUs (Intel Xeon)."]}